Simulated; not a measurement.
{"formula": "Al2TiBr8", "space_group": "Pnnm", "property": "refractive index and optical absorption", "method": {"name": "r²SCAN+U+rVV10 by independent particles, moved to HSE06's gap, without excitons, local fields, phonons or spin–orbit coupling", "program": "dft", "known_error": "We have no test on magnets, and in our tests on 54 other crystals with direct gaps over 1.2 eV, it missed the refractive index measured below the gap by 3% on average."}, "notes": ["In a magnet one shift for all transitions is crude, and those within an ion's own shell, which colour many such crystals, are missing. Local fields would lower the index and the absorption most for light polarised perpendicular to its chains.", "The onsets share the error of HSE06's gap. In our tests on 44 magnetic insulators of 3d metals, HSE06 missed the measured gap, mostly an edge of absorption, by 0.7 eV on average, and was usually too wide.", "The remaining notes are on the crystal's structure and ground state.", "In our tests on five chlorides and bromides, the gap in r²SCAN with a U was up to 1.5 eV too narrow.", "r²SCAN+U+rVV10 can choose the wrong magnetic order, or give one to a crystal that really has none."], "values": {"refractive_index_at_long_wavelengths": 1.83, "electronic_permittivity": 3.33, "refractive_index_at_589_nm": 1.86, "refractive_index_at_589_nm_by_polarisation": {"along a": 1.89, "along b": 1.88, "along c": 1.82}, "birefringence_at_long_wavelengths": 0.058, "birefringence_at_589_nm": 0.067, "abbe_number": 32, "onset_of_direct_absorption_at_1_per_μm_eV": 4.25, "onset_above_band_gap_eV": 1.2, "onset_of_direct_absorption_at_10_per_μm_eV": 5.61, "direct_absorption_at_589_nm_per_μm": 0, "efficiency_of_an_ideal_solar_cell_0.5_μm_thick_by_direct_absorption_percent": 0.1}, "structure": {"cell": {"a": 6.307, "b": 13.265, "c": 8.046}, "sites": [["Al", "4g", 0.3974, 0.1786, 0], ["Ti", "2a", 0, 0, 0], ["Br", "4g", 0.2323, 0.8247, 0], ["Br", "4g", 0.2803, 0.3398, 0], ["Br", "8h", 0.2376, 0.5874, 0.2747]], "relaxed_in": "r²SCAN+U+rVV10 (U = 1.4 eV on Ti)", "starting_structure": "a measured one from the Crystallography Open Database"}, "ground_state": {"method": "r²SCAN+U+rVV10", "program": "dft", "energy_above_hull_meV_per_atom": 0, "magnetic_order": "antiferromagnetic"}, "notes_on_the_results": {"notes": ["Every transition is moved up by 0.64 eV, which makes the least direct gap 3.06 eV, as in HSE06. That is also its band gap, to within 0.02 eV.", "The transition across r²SCAN+U+rVV10's least direct gap is forbidden or nearly so: its Kane energy 2|p|²/m is under 0.01 eV. No transition at that point up to 3.0 eV higher has a mean Kane energy of 1 eV.", "Direct absorption that is under 1 per μm, but can still matter in a thick piece, begins at the least direct gap of 3.06 eV.", "Some polarisation reaches 1 per μm at 4.20 eV, and at 4.80 eV all of them do, a spread of 0.61 eV. By axis, it is first reached at 4.20 eV along a, 4.26 eV along b and 4.80 eV along c.", "Up to 10 eV, the mean ε₂, smoothed, has peaks of 5.1 at 8.4 eV and 5.9 at 9.6 eV.", "Sunlight (AM1.5G) offers 1.6 mA/cm² above the band gap of 3.05 eV, of which a film 500 nm thick on a mirror, with no reflection at its front, absorbs 0.1. With only the radiative loss of a perfect absorber with that gap, a film's efficiency would be 0.1%.", "The remaining notes are on the crystal's structure and ground state.", "The crystal's relaxation began in space group Pnn2 with 22 atoms in the primitive cell, and ended within 0.03 Å of the higher symmetry of space group Pnnm."]}, "run_times": {"this_property": ["HSE06 single point with band energies (44 atoms, 4 k-points, bands at 1 k-point, spin-polarised): 15 min on 32 vCPUs (AMD EPYC).", "r²SCAN+U+rVV10 single point with independent-particle optics (44 atoms, 32 k-points, 253 empty bands, spin-polarised): 97 min on 32 vCPUs (Intel Xeon).", "r²SCAN+U+rVV10 single point with independent-particle optics (44 atoms, 32 k-points, 1 k-point for the optics, 103 empty bands, spin-polarised): 5.8 min on 16 vCPUs (Intel Xeon).", "Together these used 61 vCPU-hours."]}}